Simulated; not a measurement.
{"formula": "BaSr2IrO6", "space_group": "P2_1/c", "property": "electric field gradients and quadrupole couplings", "method": {"name": "r²SCAN", "program": "dft", "known_error": "These runs use the DFT code's usual PAW data, as the ground state did."}, "notes": ["The gradients are for atoms at rest. Vzz is the tensor's principal value of largest size. A coupling is the size of eQVzz/h, for the isotope's tabulated quadrupole moment Q (Stone, IAEA, INDC(NDS)-0833, 2021). A site's number counts its element's sites in the structure's order.", "Spin–orbit coupling is left out, which can move the gradients at and beside Ir. In our tests it moved some heavy elements' by next to nothing, and Bi's in Bi₂Se₃ by over half.", "The gradients are those of the magnetic state, whose order, uneven filling of the orbitals or slight distortion can give a site a gradient or an asymmetry that the structure's symmetry forbids. Where it makes a site's atoms differ, the largest is given. An NQR line leaves out the hyperfine field of that order, which would split it.", "The gradient at Ir depends on how its open d shell is filled, which spin–orbit coupling, left out here, can change. In our tests on four salts of Fe with nearly degenerate d orbitals, the splittings were mostly 1.6 to 3 times too large.", "The remaining notes are on the crystal's structure and ground state.", "With spin–orbit coupling a gap in r²SCAN is usually too narrow, so it needn't be nearer the real one than the gap without.", "The magnetic orders were compared without spin–orbit coupling, which is strong on Ir, and can change which is lowest.", "r²SCAN can choose the wrong magnetic order, or give one to a crystal that really has none."], "caution": "Some of these results are doubtful; see the notes after them.", "values": {"sites": {"Ba": {"Vzz_1e21_V_per_m2": -14.6, "asymmetry": 0.28, "isotope": "137Ba", "quadrupole_coupling_size_MHz": 83.4, "highest_NQR_line_MHz": 42.3}, "Sr": {"Vzz_1e21_V_per_m2": -6.23, "asymmetry": 0.94, "isotope": "87Sr", "quadrupole_coupling_size_MHz": 46.0, "highest_NQR_line_MHz": 7.08}, "Ir": {"Vzz_1e21_V_per_m2": 4.23, "asymmetry": 0.87, "Vzz_axis": "towards a neighbouring O", "isotope": "191Ir", "quadrupole_coupling_size_MHz": 83.4, "highest_NQR_line_MHz": 46.6}, "O1": {"Vzz_1e21_V_per_m2": 6.6, "asymmetry": 0.28, "isotope": "17O", "quadrupole_coupling_size_MHz": 4.09, "highest_NQR_line_MHz": 1.21}, "O2": {"Vzz_1e21_V_per_m2": 7.78, "asymmetry": 0.24, "isotope": "17O", "quadrupole_coupling_size_MHz": 4.82, "highest_NQR_line_MHz": 1.43}, "O3": {"Vzz_1e21_V_per_m2": 7.66, "asymmetry": 0.07, "isotope": "17O", "quadrupole_coupling_size_MHz": 4.74, "highest_NQR_line_MHz": 1.42}}}, "structure": {"cell": {"a": 5.839, "b": 6.31, "c": 10.243, "beta": 123.99}, "sites": [["Ba", "2a", 0, 0, 0], ["Sr", "4e", 0.2205, 0.0475, 0.7345], ["Ir", "2d", 0.5, 0, 0.5], ["O", "4e", 0.1901, 0.1605, 0.4661], ["O", "4e", 0.2609, 0.7487, 0.9114], ["O", "4e", 0.4075, 0.0814, 0.2931]], "relaxed_in": "r²SCAN", "starting_structure": "a calculated one from the Alexandria database"}, "ground_state": {"method": "r²SCAN", "program": "dft", "energy_above_hull_meV_per_atom": 89, "magnetic_order": "antiferromagnetic"}, "notes_on_the_results": {"notes": ["By Löwdin's projections in the DFT code, Ir's d orbitals hold 6.51 electrons, and dxy + dx²−y² − (dxz + dyz)/2 − dz² is −0.01, with z along the axis of Vzz. These counts move charge from anions to cations, so they compare only between sites with like neighbours, and to about 0.03 electron. A positive imbalance makes Vzz more positive, but uneven p orbitals, which aren't counted, often outweigh it.", "The gradient at Ir is less sure than the known error says.", "Where the asymmetry is near 1, Vzz's sign and axis say little.", "The remaining notes are on the crystal's structure and ground state.", "The ground state's band edges weren't searched for again with spin–orbit coupling, so its gap with that may be too wide.", "Without a U, the gap in r²SCAN of a compound with moments on an open d shell can be several times too narrow."]}, "run_times": {"this_property": ["r²SCAN single point with electric field gradients (40 atoms, 72 k-points, spin-polarised): 78 s on 16 vCPUs (Intel Xeon).", "r²SCAN single point (40 atoms, 72 k-points, spin-polarised): 84 s on 16 vCPUs (AMD EPYC).", "Together these used 43 vCPU-minutes."]}}